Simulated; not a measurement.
{"formula": "Ag2HgSiSe2S2", "space_group": "C2", "property": "surface energy and band edges", "of": {"face": "(1 1 0)", "terminations": ["half a plane of Hg, with Se at 0.62 Å beneath it as cut", "half a plane of Hg, with S at 1.09 Å beneath it as cut"]}, "method": {"name": "r²SCAN on a slab, with HSE06 for the band edges that are marked so", "program": "dft", "known_error": "We haven't tested such a face's values against measurement."}, "notes": ["The cut leaves half of one plane on each side, and a face that ends in a whole plane can have very different values.", "The cut breaks 2.7 Ag–S (2.50 Å), 2.7 Ag–Se (2.71 Å), 2.7 Hg–S (2.68 Å) and 2.7 Hg–Se (2.65 Å) bonds per nm², for the two new faces together.", "The slab's two sides differ, so its energy and stress are their means, and any pair of numbers is in the order of the terminations.", "The slab is bare and stoichiometric. A learned potential (PET-OMat) chose its cut and starting positions, from which r²SCAN relaxed it, with its middle held. A reconstruction may have been missed.", "The values leave out spin–orbit coupling.", "The remaining notes are on the crystal's structure and ground state.", "r²SCAN puts Cu's and Ag's filled d levels too high, so such a compound's gap is typically 0.6 to 1.1 eV too narrow, and can close."], "caution": "Some of these results are doubtful; see the notes after them.", "structure": {"cell": {"a": 13.01, "b": 5.686, "c": 5.719, "beta": 115.34}, "sites": [["Ag", "4c", 0.2474, 0, 0.2932], ["Hg", "2a", 0, 0.567, 0], ["Si", "2b", 0, 0.0476, 0.5], ["Se", "4c", 0.1254, 0.8135, 0.8263], ["S", "4c", 0.1044, 0.2489, 0.3724]], "relaxed_in": "r²SCAN", "starting_structure": "a calculated one from the Open Quantum Materials Database", "slab": {"atoms": 64, "thickness_A": 20.5, "surface_cell": {"a": 7.1, "b": 10.84, "gamma": 103.9}}}, "values": {"mean_surface_energy_J_per_m2": 0.3, "ionisation_energy_eV": null, "electron_affinity_eV": null, "mean_tensile_surface_stress_averaged_over_directions_N_per_m": -0.1, "outer_atoms_move_out_from_slab_middle_A": [{"Hg": -0.94}, {"Hg": -1.37}]}, "ground_state": {"method": "r²SCAN", "program": "dft", "energy_above_hull_meV_per_atom": 37, "magnetic_order": "none"}, "notes_on_the_results": {"notes": ["Once relaxed, the slab seems to have an electric field inside, which tilts its levels from one face to the other. So its levels are unreliable, and aren't given as values.", "Relaxing moves Hg atoms by up to 1.5 Å, so the values are of a face that has rearranged, and may no longer end as it was cut."]}, "run_times": {"this_property": ["The learned potential PET-OMat, first guess at the structure, which DFT may not use (8 atoms): 11 s on 4 vCPUs (AMD EPYC).", "The learned potential PET-OMat, screening and relaxations of candidate slabs, 3 runs (at most 128 atoms): from 73 s (1 face) to 8.0 min (15 faces) on 16 vCPUs (AMD EPYC), summing to 12 min.", "r²SCAN relaxation in a fixed cell, 9 runs (cell with vacuum): from 30 s (24 atoms, 16 k-points, 6 steps) to 3.3 min (64 atoms, 12 k-points, 8 steps) on 16 vCPUs (AMD EPYC), summing to 15 min.", "r²SCAN single point, 22 runs: from 16 s (16 atoms, 105 k-points) to 3.7 min (64 atoms, 48 k-points, cell with vacuum) on 16 vCPUs (AMD EPYC), summing to 27 min.", "r²SCAN single point, 5 runs: from 27 s (8 atoms, 150 k-points) to 61 s (16 atoms, 84 k-points) on 4 vCPUs (AMD EPYC), summing to 3.5 min.", "r²SCAN single point with band energies, 4 runs (cell with vacuum): from 60 s (32 atoms, 25 k-points, bands at 28 k-points) to 2.9 min (64 atoms, 12 k-points, bands at 17 k-points) on 16 vCPUs (AMD EPYC), summing to 7.3 min.", "r²SCAN single point with band energies, 2 runs (8 atoms, bands at 1 k-point): 10 s (75 k-points) and 15 s (5×5×5 k-mesh) on 4 vCPUs (AMD EPYC).", "HSE06 single point with band energies (8 atoms, 75 k-points, bands at 3 k-points): 32 s on 16 vCPUs (AMD EPYC).", "HSE06 single point, 4 runs (cell with vacuum): from 56 s (24 atoms, 9 k-points) to 4.1 min (48 atoms, 6 k-points) on 16 vCPUs (AMD EPYC), summing to 9.9 min.", "Together these used 19 vCPU-hours.", "These runs were for 6 cuts of its faces together."]}}